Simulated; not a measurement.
{"formula": "Y2NiGeO6", "space_group": "P2_1/c", "property": "band gap", "method": {"name": "HSE06, without phonons or spin–orbit coupling", "program": "dft", "known_error": "In our tests on 44 magnetic insulators of 3d metals, HSE06 missed the measured gap, mostly an edge of absorption, by 0.7 eV on average, and was usually too wide."}, "notes": ["Whether the gap is direct is judged in the zone of the magnetic cell, which is twice as large as the crystal's primitive cell and folds its bands.", "Excitations within a partly filled d shell can absorb light far below this gap.", "The remaining notes are on the crystal's structure and ground state.", "r²SCAN+U can choose the wrong magnetic order, or give one to a crystal that really has none."], "structure": {"cell": {"a": 5.244, "b": 5.552, "c": 9.119, "beta": 124.53}, "sites": [["Y", "4e", 0.2302, 0.0696, 0.7492], ["Ni", "2a", 0, 0, 0], ["Ge", "2d", 0.5, 0, 0.5], ["O", "4e", 0.1539, 0.1842, 0.4486], ["O", "4e", 0.262, 0.7097, 0.4423], ["O", "4e", 0.3683, 0.0366, 0.2607]], "relaxed_in": "r²SCAN+U (U = 2.4 eV on Ni)", "starting_structure": "a calculated one from the Open Quantum Materials Database"}, "values": {"band_gap_eV": 4.98, "gap_type": "indirect, but nearly direct", "least_direct_gap_eV": 5.0, "sizes_of_the_largest_moments_within_atomic_spheres_μB": {"Ni": 1.71}}, "ground_state": {"method": "r²SCAN+U", "program": "dft", "energy_above_hull_meV_per_atom": 0, "band_gap_eV": 3.83, "magnetic_order": "antiferromagnetic"}, "run_times": {"this_property": ["HSE06 single point with band energies (40 atoms, 18 k-points, bands at 6 k-points, spin-polarised): 96 s on 32 vCPUs (AMD EPYC)."]}}